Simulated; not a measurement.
{"formula": "YZr2Cu4Ge4", "space_group": "Immm", "property": "plasma frequency and Fermi velocity", "method": {"name": "r²SCAN", "program": "The DFT code and BoltzTraP2 26.3.1", "known_error": "In our tests on 28 metals, its plasma frequencies missed the measured ones by 13% in the median and were mostly too high, most of all in the magnets Fe and FeSn, at 1.7 and 2.6 times the measured."}, "notes": ["BoltzTraP2 interpolated the bands from 1483 irreducible k-points. The sums over the Fermi surface are at 300 K, without spin–orbit coupling. The plasma frequency is Drude's, unscreened. All electrons are taken to have one mean free path λ, which isn't calculated. Correlations that make electrons heavier are left out."], "values": {"plasma_frequency_eV": 3.19, "rms_fermi_velocity_1e5_m_per_s": 4.19, "resistivity_times_mean_free_path_1e-16_ohm_m2": 22.4, "lowest_plasma_frequency_eV": 2.57, "highest_plasma_frequency_eV": 3.67, "resistivity_times_mean_free_path_along_best_axis_1e-16_ohm_m2": 15.2, "resistivity_times_mean_free_path_along_worst_axis_1e-16_ohm_m2": 33.0}, "structure": {"cell": {"a": 4.02, "b": 6.657, "c": 13.384}, "sites": [["Y", "2a", 0, 0, 0], ["Zr", "4j", 0.5, 0, 0.3752], ["Cu", "8l", 0, 0.3087, 0.3282], ["Ge", "4h", 0, 0.1897, 0.5], ["Ge", "4i", 0, 0, 0.2204]], "relaxed_in": "r²SCAN", "starting_structure": "a calculated one, made by putting other elements into a structure from the Materials Project or the Crystallography Open Database and relaxing it with the learned potential PET-OMat"}, "ground_state": {"method": "r²SCAN", "program": "dft", "energy_above_hull_meV_per_atom": 31, "magnetic_order": "none"}, "notes_on_the_results": {"notes": ["The plasma frequency is 3.67 eV along b, 3.23 along a and 2.57 along c, with a root mean square of 3.19. On their own k-mesh, these sums have 0.36 states per eV and atom at the Fermi level.", "The resistivity times λ is 15.2 × 10⁻¹⁶ Ω m² along b, 26.4 along a and 33.0 along c, with a harmonic mean of 22.4."]}, "run_times": {"this_property": ["r²SCAN single point with band energies, 8 runs (11 atoms, 240 k-points): from 9 s (bands at 77 k-points) to 29 s (bands at 742 k-points) on 16 vCPUs (AMD EPYC), summing to 2.6 min.", "BoltzTraP2, band interpolation and Boltzmann transport, 4 runs (11 atoms, 5 bands): from 4 s (77 irreducible k-points) to 16 s (1,483 irreducible k-points) on 4 vCPUs (AMD EPYC), summing to 32 s.", "Together these used 44 vCPU-minutes."]}}